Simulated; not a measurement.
{"formula": "CsBrO4", "space_group": "I4_1/amd", "property": "electric field gradients and quadrupole couplings", "method": {"name": "r²SCAN", "program": "dft", "known_error": "In our tests on 74 crystals, 83 quadrupole couplings of various elements lay typically 10% from the measured ones, and within 25% four times in five, though small ones can be far off."}, "notes": ["The gradients are for atoms at rest. Vzz is the tensor's principal value of largest size. A coupling is the size of eQVzz/h, for the isotope's tabulated quadrupole moment Q (Stone, IAEA, INDC(NDS)-0833, 2021).", "The remaining notes are on the crystal's structure and ground state.", "The gap in r²SCAN is typically 20 to 30% too narrow, by our tests."], "structure": {"origin_choice": 2, "cell": {"a": 5.74, "c": 14.746}, "sites": [["Cs", "4a", 0, 0.75, 0.125], ["Br", "4b", 0, 0.25, 0.375], ["O", "16h", 0, 0.0172, 0.3126]], "relaxed_in": "r²SCAN", "starting_structure": "a measured one from the Crystallography Open Database"}, "values": {"sites": {"Cs": {"Vzz_1e21_V_per_m2": 0.66, "asymmetry": 0.0, "isotope": "133Cs", "quadrupole_coupling_size_MHz": 0.055, "highest_NQR_line_MHz": 0.012}, "Br": {"Vzz_1e21_V_per_m2": -0.62, "asymmetry": 0.0, "Vzz_axis": "along c", "isotope": "79Br", "quadrupole_coupling_size_MHz": 4.6, "highest_NQR_line_MHz": 2.3}, "O": {"Vzz_1e21_V_per_m2": 22.3, "asymmetry": 0.02, "isotope": "17O", "quadrupole_coupling_size_MHz": 13.8, "highest_NQR_line_MHz": 4.13}}}, "ground_state": {"method": "r²SCAN", "program": "dft", "energy_above_hull_meV_per_atom": 256, "magnetic_order": "none"}, "notes_on_the_results": {"notes": ["By Löwdin's projections, Br's p orbital along the axis of Vzz holds 0.98 electrons, and the two across it 0.97 each on average. These counts move charge from anions to cations, so they compare only between sites with like neighbours, and to about 0.03 electron. In our tests an imbalance of under 0.2 electron followed the gradient poorly."]}, "run_times": {"this_property": ["r²SCAN single point with electric field gradients (12 atoms, 147 k-points): 6 s on 4 vCPUs (AMD EPYC).", "r²SCAN single point (12 atoms, 147 k-points): 8 s on 4 vCPUs (AMD EPYC).", "Together these used 56 vCPU-seconds."]}}